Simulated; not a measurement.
{"material": "Hf0.5Zr0.5O2 with Sm on 6.25% of the cation sites and compensating vacancies on 1.56% of the O sites, stress-free", "series": ["Hf0.5Zr0.5O2 with 2 X on cation sites and 1 anion vacancy, in a cell of 32 formula units, stress-free: the element X changes", "Fluorite oxides with 2 Sm on cation sites and 1 anion vacancy, in a cell of 32 formula units, stress-free: the host changes", "Hf0.5Zr0.5O2 with 2n Sm on cation sites and n anion vacancies, in a cell of 32 formula units, stress-free: the number n changes"], "method": "Plane-wave PAW DFT in our DFT code, with static nuclei, in a neutral periodic cell of 32 formula units, Hf15Zr15Sm2O63. Structures were searched with the learned potential PET-MAD, which also proposed the steps, and relaxed on r²SCAN+rVV10's forces at the k-point (¼, ¼, ¼). Values in r²SCAN, PBEsol and LDA are each relaxed again in that functional, on its own lattice, and HSE06's are single points on the r²SCAN+rVV10 structures. Energies, gaps and charges are taken on four k-points that include Γ, after a search for lower electronic states, which also tries spin in the main method, and in the others if the gap is narrow. A gap is between the last filled and the first empty level there, a defect's included. The smooth cutoff is centred at 570 eV, or 510 eV in HSE06. The cell's edges are free and its angles held, but for the monoclinic phase's own. The polar phase's long axis is a, its polar and spacer layers alternate along b, and its polar axis is c. Space groups are those of the pure oxides. Each phase was tested for a plateau by relaxing its atoms further, towards 0.001 eV/Å, and then its cell if they moved, and any fall of over 0.5 meV per formula unit was kept. The cations are in one fixed quasi-random arrangement. The 4f shell of Sm is held in the core. Coordinations are Hoppe's effective ones, with their weighted bond lengths. PET-MAD tried each compensating vacancy or guest anion on each site in turn, separately in each stress-free phase. The search for the tetragonal phase leans against forms in which Hf and Zr lose their eighth bond, and of two searches for a sevenfold phase, one that keeps it whole is preferred to one that half collapses. Two cells' levels are lined up by the mean electrostatic potential at their O atoms. There is no vibrational, surface or interface energy.", "known_errors": ["The checks against measurements give mean differences, for r²SCAN+rVV10 unless another method is named. Our marks were set beforehand. A value's is in brackets, and changes between compositions or stresses have to be within 50% of their size, with 80% going the right way.", "The polar phase's lattice constants, against measured ones of HfO2 with Ce, Y or Zr and of ZrO2: 0.6% off on 16 values (mark 1%). This met our marks.", "The HSE06 gap, against a film of Hf0.5Zr0.5O2: 6% too high on 1 value (mark 10%). This met our marks.", "The tetragonal phase's energy over the monoclinic's at 0 K, against the heats of that change in hot HfO2 and ZrO2: 28% too high on 2 values (mark 30%); the change is 98% off. This missed our marks.", "Whether the dopants with which one lab found a high remanent polarisation (Y, La, Sr, Ba, Nd, Sm and Er) favour polar over monoclinic HfO2, at 6.25%, more than those with a low one (Al, Ga, In, Mg, Co and Ni): 42 of 42 pairs go the right way. This met our marks. The order within either group wasn't tested.", "Which way HfO2's phases move with more Y, Sr, Ba, Mg or Ce, against experiment: 5 of 6 go the right way. This met our marks. The wrong one is Mg's.", "Other dopants weren't checked, nor the effects of vacancies or strain.", "VASP's r²SCAN+rVV10 differs by 6% on 23 energies (of 36 meV per formula unit on average).", "In undoped crystals, on 33 energies (of 47 meV per formula unit on average), the differences from the RPA are 6% for r²SCAN+rVV10, 33% for r²SCAN, 13% for PBEsol, 35% for LDA and 50% for HSE06.", "A doped cell's stress-free phases are searched twice, the second time harder. So a lower form may remain.", "Another quasi-random arrangement of the dopants changed 84 energies between phases by 24% on average, and 28 meV per formula unit at most."], "doubts": ["Some of these results are doubtful; see the notes after them."], "energy_over_the_polar_phase_meV_per_formula_unit": {"monoclinic (P2₁/c)": {"r²SCAN+rVV10": -20.6, "r²SCAN": -39.3, "PBEsol": -40.4, "LDA": -26.2, "HSE06": -53.4, "methods_agree_on_the_sign": "yes"}, "antipolar orthorhombic (Pbca)": {"r²SCAN+rVV10": -11.7, "r²SCAN": -8.1, "PBEsol": -9.1, "LDA": -11.1, "HSE06": -5.4, "methods_agree_on_the_sign": "yes"}, "tetragonal (P4₂/nmc)": {"r²SCAN+rVV10": 14.8, "r²SCAN": 17.5, "PBEsol": 13.2, "LDA": -1.3, "HSE06": 16.3, "methods_agree_on_the_sign": "too close to tell"}}, "lowest_of_these": {"r²SCAN+rVV10": "monoclinic", "r²SCAN": "monoclinic", "PBEsol": "monoclinic", "LDA": "monoclinic", "HSE06": "monoclinic"}, "r²SCAN+rVV10_over_the_polar_phase_in_two_other_quasi_random_arrangements_searched_once_meV_per_formula_unit": [{"monoclinic": -25.2, "antipolar": -18.4, "tetragonal": 16.7}, {"monoclinic": -23.8, "antipolar": -11.2, "tetragonal": 14.6}], "changes": {"from": "Hf0.5Zr0.5O2, stress-free", "the monoclinic (P2₁/c) phase's energy over the polar phase's, in meV per formula unit": {"r²SCAN+rVV10": 18.3, "r²SCAN": 16.4, "PBEsol": 16.0, "LDA": 18.0, "HSE06": 12.2, "methods_agree_on_the_sign": "yes"}, "the antipolar orthorhombic (Pbca) phase's energy over the polar phase's, in meV per formula unit": {"r²SCAN+rVV10": 5.1, "r²SCAN": 4.9, "PBEsol": 4.9, "LDA": 4.8, "HSE06": 5.1, "methods_agree_on_the_sign": "yes"}, "the tetragonal (P4₂/nmc) phase's energy over the polar phase's, in meV per formula unit": {"r²SCAN+rVV10": -39.1, "r²SCAN": -38.9, "PBEsol": -37.3, "LDA": -40.5, "HSE06": -37.9, "methods_agree_on_the_sign": "yes"}, "the polar phase's gap, in eV": {"r²SCAN+rVV10": -0.79, "r²SCAN": -0.73, "PBEsol": -0.66, "LDA": -0.72, "HSE06": -0.85, "methods_agree_on_the_sign": "yes"}, "the polar phase's last filled and first empty levels, in eV": {"HSE06": [-0.01, -0.85]}}, "phases": {"polar orthorhombic (Pca2₁)": {"search": "PET-MAD relaxed 91 starts, of which 91 kept this phase, and r²SCAN+rVV10 refined 18.", "r²SCAN+rVV10": {"a_b_c_A": [5.273, 5.06, 5.097], "volume_per_cation_site_A3": 34.0, "by_element": {"Sm": {"coordination": 6.4, "bond_A": 2.32, "bader_charge_e": 2.19}, "Hf": {"coordination": 6.7, "bond_A": 2.132, "bader_charge_e": 2.73}, "Zr": {"coordination": 6.6, "bond_A": 2.141, "bader_charge_e": 2.68}, "O": {"coordination": 3.4, "bond_A": 2.141, "bader_charge_e": -1.36}}, "mean_anion_shifts_from_fluorite_A": {"tetragonal_along_a": 0.348, "polar_along_c": 0.275, "antipolar_along_c": 0.272}, "rms_shift_from_the_pure_phase_A": 0.11}, "r²SCAN": {"a_b_c_A": [5.288, 5.073, 5.113]}, "PBEsol": {"a_b_c_A": [5.263, 5.055, 5.09]}, "LDA": {"a_b_c_A": [5.216, 5.017, 5.048]}, "gap_eV": {"r²SCAN+rVV10": 3.79, "r²SCAN": 3.85, "PBEsol": 3.37, "LDA": 3.33, "HSE06": 4.87}, "lowest_sites_found": [{"what": "anion vacancy", "bonded_sites": ["Hf", "Sm", "Zr"], "nearest_dopant_A": 2.0}]}, "monoclinic (P2₁/c)": {"search": "PET-MAD relaxed 91 starts, of which 91 kept this phase, and r²SCAN+rVV10 refined 17.", "r²SCAN+rVV10": {"a_b_c_A": [5.321, 5.159, 5.214], "angles_deg": [90.0, 90.0, 99.1], "volume_per_cation_site_A3": 35.34, "by_element": {"Sm": {"coordination": 6.8, "bond_A": 2.314, "bader_charge_e": 2.2}, "Hf": {"coordination": 6.6, "bond_A": 2.124, "bader_charge_e": 2.72}, "Zr": {"coordination": 6.6, "bond_A": 2.139, "bader_charge_e": 2.68}, "O": {"coordination": 3.4, "bond_A": 2.139, "bader_charge_e": -1.35}}}, "r²SCAN": {"a_b_c_A": [5.35, 5.178, 5.215], "angles_deg": [90.0, 90.0, 99.3]}, "PBEsol": {"a_b_c_A": [5.32, 5.157, 5.205], "angles_deg": [90.0, 90.0, 99.5]}, "LDA": {"a_b_c_A": [5.267, 5.112, 5.171], "angles_deg": [90.0, 90.0, 99.4]}, "gap_eV": {"r²SCAN+rVV10": 4.24, "r²SCAN": 4.28, "PBEsol": 3.75, "LDA": 3.72, "HSE06": 5.35}, "last_filled_and_first_empty_levels'_shifts_from_the_polar_phase_eV": {"HSE06": [0.05, 0.53]}, "lowest_sites_found": [{"what": "anion vacancy", "bonded_sites": ["Hf", "Hf", "Zr"], "nearest_dopant_A": 3.6}]}, "antipolar orthorhombic (Pbca)": {"search": "PET-MAD relaxed 91 starts, of which 91 kept this phase, and r²SCAN+rVV10 refined 18.", "r²SCAN+rVV10": {"a_b_c_A": [5.261, 5.034, 5.1], "volume_per_cation_site_A3": 33.77, "by_element": {"Sm": {"coordination": 6.4, "bond_A": 2.316, "bader_charge_e": 2.19}, "Hf": {"coordination": 6.8, "bond_A": 2.134, "bader_charge_e": 2.73}, "Zr": {"coordination": 6.7, "bond_A": 2.146, "bader_charge_e": 2.68}, "O": {"coordination": 3.4, "bond_A": 2.143, "bader_charge_e": -1.36}}}, "r²SCAN": {"a_b_c_A": [5.271, 5.049, 5.116]}, "PBEsol": {"a_b_c_A": [5.253, 5.029, 5.093]}, "LDA": {"a_b_c_A": [5.212, 4.99, 5.049]}, "gap_eV": {"r²SCAN+rVV10": 3.94, "r²SCAN": 4.02, "PBEsol": 3.51, "LDA": 3.46, "HSE06": 5.02}, "last_filled_and_first_empty_levels'_shifts_from_the_polar_phase_eV": {"HSE06": [-0.08, 0.07]}, "lowest_sites_found": [{"what": "anion vacancy", "bonded_sites": ["Hf", "Sm", "Zr"], "nearest_dopant_A": 2.0}]}, "tetragonal (P4₂/nmc)": {"search": "PET-MAD relaxed 91 starts, of which 91 kept this phase, and r²SCAN+rVV10 refined 18.", "r²SCAN+rVV10": {"a_b_c_A": [5.106, 5.106, 5.18], "volume_per_cation_site_A3": 33.77, "by_element": {"Sm": {"coordination": 7.8, "bond_A": 2.373, "bader_charge_e": 2.21}, "Hf": {"coordination": 6.5, "bond_A": 2.125, "bader_charge_e": 2.73}, "Zr": {"coordination": 6.8, "bond_A": 2.158, "bader_charge_e": 2.7}, "O": {"coordination": 3.4, "bond_A": 2.152, "bader_charge_e": -1.36}}, "rms_shift_from_the_pure_phase_A": 0.22, "share_of_Hf_and_Zr_with_eight_bonds_of_those_that_vacancies_allow": 0.57}, "r²SCAN": {"a_b_c_A": [5.116, 5.12, 5.204]}, "PBEsol": {"a_b_c_A": [5.098, 5.1, 5.165]}, "LDA": {"a_b_c_A": [5.062, 5.044, 5.092]}, "gap_eV": {"r²SCAN+rVV10": 4.51, "r²SCAN": 4.51, "PBEsol": 3.99, "LDA": 4.04, "HSE06": 5.68}, "last_filled_and_first_empty_levels'_shifts_from_the_polar_phase_eV": {"HSE06": [-0.08, 0.72]}, "lowest_sites_found": [{"what": "anion vacancy", "bonded_sites": ["Hf", "Hf", "Hf", "Zr"], "nearest_dopant_A": 4.3}]}, "non-polar orthorhombic (Pbcn)": {"search": "PET-MAD relaxed 91 starts, of which 87 kept this phase, and r²SCAN+rVV10 refined 18.", "not_found": "In r²SCAN+rVV10 it relaxed to a structure nearer to the polar phase. It ended 0.12 Å rms from the pure polar phase, with 0 atoms over 0.7 Å from its sites, and 10% of the way to the tetragonal phase. That end lies at +9.5 meV per formula unit from the polar phase."}}, "r²SCAN+rVV10_structure_of_the_polar_phase": {"cell_A": [[10.545, 0.0, 0.0], [0.0, 10.12, 0.0], [0.0, 0.0, 10.195]], "fractional_positions": {"Sm": "0.0095 0.0034 0.0038; 0.2403 0.5043 0.2538", "Hf": "0.0154 0.0098 0.4992; 0.9804 0.2421 0.7507; 0.0157 0.5099 0.5033; 0.9859 0.7407 0.2510; 0.2641 0.2400 0.5043; 0.2659 0.7441 0.5012; 0.5019 0.2370 0.2594; 0.4854 0.2417 0.7518; 0.5142 0.5105 0.9957; 0.5133 0.5124 0.4959; 0.4850 0.7456 0.2485; 0.7332 0.0090 0.7515; 0.7636 0.2444 0.0006; 0.7667 0.2420 0.5031; 0.7663 0.7378 0.9959", "Zr": "0.9813 0.2460 0.2534; 0.0131 0.5101 0.9999; 0.9825 0.7392 0.7479; 0.2356 0.0131 0.2552; 0.2326 0.0055 0.7443; 0.2605 0.2327 0.9819; 0.2340 0.5087 0.7495; 0.2659 0.7419 0.9980; 0.5160 0.0081 0.0023; 0.5165 0.0067 0.5026; 0.4847 0.7413 0.7491; 0.7404 0.0078 0.2497; 0.7324 0.5128 0.2500; 0.7314 0.5076 0.7470; 0.7661 0.7437 0.4998", "O": "0.1445 0.1572 0.1310; 0.1162 0.1490 0.3778; 0.1305 0.1451 0.6230; 0.1213 0.1512 0.8661; 0.0574 0.4101 0.1800; 0.1747 0.4058 0.4491; 0.0618 0.4131 0.6895; 0.1892 0.4143 0.9467; 0.1271 0.6577 0.1220; 0.1158 0.6473 0.3789; 0.1349 0.6440 0.6241; 0.1159 0.6397 0.8721; 0.0718 0.9136 0.2051; 0.1882 0.9175 0.4407; 0.0639 0.9097 0.6785; 0.1914 0.9051 0.9192; 0.3866 0.1414 0.1264; 0.3716 0.1126 0.3759; 0.3854 0.1095 0.6244; 0.3685 0.1000 0.8721; 0.4144 0.3560 0.4046; 0.3142 0.3364 0.6830; 0.4285 0.3433 0.9265; 0.3900 0.6154 0.1202; 0.3733 0.6209 0.3800; 0.3818 0.6037 0.6246; 0.3670 0.6063 0.8732; 0.3237 0.8537 0.1727; 0.4324 0.8478 0.4255; 0.3195 0.8398 0.6760; 0.4388 0.8400 0.9283; 0.6372 0.1448 0.1286; 0.6212 0.1437 0.3812; 0.6354 0.1455 0.6294; 0.6122 0.1447 0.8789; 0.5463 0.4098 0.1742; 0.6718 0.4038 0.4240; 0.5622 0.4068 0.6719; 0.6776 0.4082 0.9267; 0.6337 0.6446 0.1244; 0.6154 0.6462 0.3740; 0.6307 0.6424 0.6221; 0.6170 0.6446 0.8736; 0.5690 0.9142 0.1824; 0.6842 0.9096 0.4289; 0.5668 0.9103 0.6801; 0.6843 0.9117 0.9314; 0.8776 0.1194 0.1335; 0.8666 0.1069 0.3805; 0.8836 0.1056 0.6257; 0.8565 0.1150 0.8707; 0.8071 0.3472 0.1783; 0.9260 0.3453 0.4318; 0.8149 0.3408 0.6782; 0.9334 0.3383 0.9319; 0.8810 0.6090 0.1239; 0.8658 0.6069 0.3734; 0.8814 0.6053 0.6235; 0.8625 0.5965 0.8732; 0.8244 0.8464 0.1701; 0.9333 0.8409 0.4307; 0.8136 0.8411 0.6788; 0.9275 0.8234 0.9208"}}, "notes_on_the_results": {"doubts": ["The cell that is listed as tetragonal is so only on average. It has distorted with the cell's own period, and only 57% of the Hf and Zr that could have eight bonds keep them. An undistorted tetragonal phase would lie higher."]}, "run_times": ["one phase's search with PET-MAD, and its r²SCAN+rVV10 relaxations in our DFT code, 20 runs (95 atoms): 582 to 4,172 s each on 8 vCPUs (AMD EPYC).", "tighter r²SCAN+rVV10 relaxations of the phases in our DFT code, 12 runs (95 atoms): 56 to 237 s each on 8 vCPUs (AMD EPYC, Intel Xeon).", "r²SCAN+rVV10 single points in our DFT code, with a search for lower electronic states and Bader charges (95 atoms): 895 s on 16 vCPUs (AMD EPYC).", "the phases, bands and saddle relaxed again in r²SCAN, in our DFT code, with steps from PET-MAD (95 atoms): 2,852 s on 8 vCPUs (AMD EPYC).", "tighter r²SCAN relaxations of the phases in our DFT code (95 atoms): 474 s on 8 vCPUs (Intel Xeon).", "r²SCAN single points in our DFT code, with a search for lower electronic states (95 atoms): 528 s on 16 vCPUs (AMD EPYC).", "the phases, bands and saddle relaxed again in PBEsol, in our DFT code, with steps from PET-MAD (95 atoms): 1,332 s on 8 vCPUs (AMD EPYC).", "tighter PBEsol relaxations of the phases in our DFT code (95 atoms): 318 s on 8 vCPUs (Intel Xeon).", "PBEsol single points in our DFT code, with a search for lower electronic states (95 atoms): 283 s on 16 vCPUs (AMD EPYC).", "the phases, bands and saddle relaxed again in LDA, in our DFT code, with steps from PET-MAD (95 atoms): 1,819 s on 8 vCPUs (AMD EPYC).", "tighter LDA relaxations of the phases in our DFT code (95 atoms): 330 s on 8 vCPUs (Intel Xeon).", "LDA single points in our DFT code, with a search for lower electronic states (95 atoms): 262 s on 16 vCPUs (AMD EPYC).", "HSE06 single points in our DFT code, with a search for lower electronic states (95 atoms): 67 s on one H200.", "r²SCAN+rVV10 single points in our DFT code, with a search for lower electronic states, 2 runs (95 atoms): 133 to 155 s each on 16 vCPUs (AMD EPYC)."]}